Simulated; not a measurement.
{"formula": "CaY2S4", "space_group": "Pnma", "property": "vacancy", "of": {"defect": "Y vacancy", "site": ["Y", "4c", 0.3541, 0.25, 0.2967], "charge": 0}, "method": {"name": "r²SCAN supercell, relaxed in a fixed cell", "program": "dft", "known_error": "In 25 pure metals the vacancy's energy was 0.3 eV from the measured one on average and up to 1.1 eV off, and five vacancies other than O's in compounds with a gap were 0.2 to 1.1 eV too low; no alloy or metallic compound was checked, and of magnetic compounds only two oxides, whose O vacancies were 0.3 and 0.9 eV too high."}, "notes": ["It is in a supercell of 84 atoms that repeats every 11.7 Å.", "In the compound the chemical potential of Y is at most its element's, and wherever it is lower, the vacancy costs less by as much.", "Only the neutral defect was calculated, though in a crystal with a gap a charged one may cost less.", "An element's sites are numbered in the order in which the structure lists them.", "The remaining notes are on the crystal's structure and ground state.", "The gap in r²SCAN is typically 20 to 30% too narrow, by our tests."], "caution": "The crystal's structure or ground state is in some doubt; see the notes after the results.", "structure": {"cell": {"a": 12.997, "b": 3.898, "c": 13.133}, "sites": [["Ca", "4c", 0.1298, 0.25, 0.0819], ["Y", "4c", 0.3541, 0.25, 0.2967], ["Y", "4c", 0.3917, 0.25, 0.9168], ["S", "4c", 0.0288, 0.25, 0.8824], ["S", "4c", 0.2442, 0.25, 0.4744], ["S", "4c", 0.2821, 0.25, 0.737], ["S", "4c", 0.4672, 0.25, 0.1173]], "relaxed_in": "r²SCAN", "starting_structure": "a calculated one from the Materials Project"}, "values": {"formation_energy_with_its_atom_put_in_its_element_eV": 9.39, "the_same_with_no_atom_moved_eV": 10.64, "element_as": "hcp Y (space group P6_3/mmc, ferromagnetic in r²SCAN, unlike the real metal; the moments lower that metal by about 40 meV per Y atom)", "change_of_net_moment_muB": 1.0}, "ground_state": {"method": "r²SCAN", "program": "dft", "energy_above_hull_meV_per_atom": 0, "magnetic_order": "none"}, "notes_on_the_results": {"notes": ["Of the sites that DFT relaxed, the cheapest is Y1.", "Relaxing moves the nearest atoms: 6 S by between 1.48 Å inwards and 0.18 Å outwards. That counts only the distance from the site, and the whole move is up to 2.06 Å. The distances that shorten by 0.4 Å or more, to under 3.6 Å, are 1 S–S from 3.81 to 2.06 Å, 1 S–Y from 4.74 to 3.57 Å, 1 S–S from 3.74 to 2.89 Å and 1 S–S from 3.99 to 3.26 Å.", "The crystal's gap in r²SCAN is 1.93 eV, and the vacancy leaves 1.0 empty states in it, about 1.2 eV above the valence band. Its filled levels lie up to about 0.3 eV above the valence band.", "A learned potential (PET-OMat) gave DFT its first guesses. It also pushed the atoms around this vacancy to look for other minima, and the lowest that it reached in that way led DFT to a higher form. 16 further starting structures for DFT had a new bond between two of the vacancy's anions, or one anion moved into the empty site. One of the second kind gave the lowest form. Also relaxed: Y1 from a pushed guess, 0.05 eV higher (its largest move is S's 1.10 Å and its shortest new contact is S–S at 2.11 Å); Y2 from a pushed guess, 0.14 eV higher (its largest move is S's 0.92 Å and its shortest new contact is S–S at 2.11 Å); Y2 from its first guess, 0.15 eV higher (its largest move is S's 0.92 Å and its shortest new contact is S–S at 2.12 Å); Y1 from a starting structure with bonded anions, 0.21 eV higher; Y2 from a starting structure with an anion in the empty site, 0.26 eV higher; Y2 from a starting structure with bonded anions, 0.42 eV higher; Y2 from a starting structure with an anion in the empty site, 0.52 eV higher; Y1 from a starting structure with an anion in the empty site, 0.65 eV higher; Y2 from a starting structure with an anion in the empty site, 0.70 eV higher; Y1 from its first guess, 0.76 eV higher; Y2 from a starting structure with bonded anions, 0.82 eV higher; Y2 from a starting structure with bonded anions, 0.86 eV higher; and 1 more.", "The remaining notes are on the crystal's structure and ground state.", "Learned potentials relaxed some other structures of this formula and put them higher, and DFT didn't calculate them, so one may still be lower."]}, "run_times": {"this_property": ["The learned potential PET-OMat, relaxations of a supercell with a vacancy (83 atoms, 2 defect positions): 49 s on 16 vCPUs (AMD EPYC).", "r²SCAN relaxation in a fixed cell, 41 runs (4 k-points): from 33 s (83 atoms, 9 steps) to 2.3 min (83 atoms, 20 steps) on 16 vCPUs, summing to 47 min.", "r²SCAN single point, 48 runs (83 atoms): from 27 s (4 k-points, spin-polarised) to 70 s (8 k-points, spin-polarised) on 16 vCPUs, summing to 35 min.", "r²SCAN single point, 2 runs (28 atoms): 26 s (12 k-points) and 41 s (24 k-points) on 4 vCPUs (Intel Xeon).", "Together these used 22 vCPU-hours.", "Its runs, timed or not, include those on the perfect crystal, but not any shared ones behind its element's energy."]}}